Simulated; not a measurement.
{"formula": "ScZrAuZn", "space_group": "Pmm2", "property": "relaxed structure and formation energy", "method": {"name": "r²SCAN", "program": "our DFT code", "known_error": "On alloys and other crystals with few anions or none in our tests, it missed measured formation enthalpies by 0.05 eV per atom and volumes by 1.5% on average. Its competing phases and elements may have used any of our builds. Put on one zero, their energies agreed within 0.13 meV per atom in nine of ten, but about one magnetic run in fifty ended in another state."}, "notes": ["A learned potential took the relaxation's first steps, and DFT finished it. No distortion of lower symmetry was looked for, except any that an order of spins or orbitals brings, so the crystal may be unstable against one.", "The values with spin–orbit coupling rest on a further run, with no atom moved and the spins started along c. All the others leave it out. In our tests on six compounds, our DFT code and VASP differed by 0.01 eV per atom on average in the coupling's effect on the formation energy.", "The hull is built from a list of measured and predicted phases of these elements, in the same method. Most of those were relaxed by a learned potential and then loosely by DFT, which in a few left the potential's cell as it was.", "In our tests the cohesive energies of 22 transition metals missed by 0.4 eV per atom on average, and a compound carries its elements' errors in proportion.", "The states at the Fermi level are averaged over about 0.1 eV.", "A label such as Au1 counts that element's sites, in the structure's order.", "Our list of phases has no other structure of this formula, so none was compared.", "r²SCAN can give a metal moments that are too large, or that the real one lacks, and can choose the wrong order."], "caution": "Some of these results are doubtful; see the notes after them.", "values": {"formation_energy_eV_per_atom": -0.522, "energy_above_hull_meV_per_atom": 69, "cohesive_energy_eV_per_atom": 4.18, "band_gap_eV": 0.0, "states_at_fermi_level_per_eV_per_atom": 0.54, "unenhanced_sommerfeld_coefficient_mJ_per_K2_per_mol_of_atoms": 1.28, "density_g_per_cm3": 8.71, "volume_Å3_per_atom": 19.0, "magnetic_order": "antiferromagnetic", "kind_of_order_is_decided_in_this_method": false, "net_moment_μB_per_formula_unit": 0.0, "formation_energy_with_spin_orbit_eV_per_atom": -0.541, "band_gap_with_spin_orbit_eV": 0.0, "states_at_fermi_level_with_spin_orbit_per_eV_per_atom": 0.56, "dimensions_of_bonding": 3, "is_polar": true, "nearest_neighbours_Å": {"Sc–Au": 2.81, "Sc–Zn": 2.85, "Zr–Zn": 2.9}, "neighbours": {"Sc": "4 Au (2 at 2.81 and 2 at 2.92 Å), 4 Zn (2 at 2.85 and 2 at 2.92 Å), 4 Sc (1 at 3.25, 2 at 3.34 and 1 at 3.50 Å) and 2 Zr at 3.30 and 3.45 Å", "Zr": "4 Zn (2 at 2.90 and 2 at 2.91 Å), 4 Au (2 at 2.97 and 2 at 3.05 Å), 4 Zr (1 at 3.15, 2 at 3.34 and 1 at 3.59 Å) and 2 Sc at 3.30 and 3.45 Å", "Au1": "4 Sc at 2.92 Å, 4 Zr at 2.97 Å, 1 Zn at 3.22 Å and 4 Au (2 at 3.34 and 2 at 3.39 Å)", "Au2": "4 Sc at 2.81 Å, 1 Zn at 2.95 Å, 4 Zr at 3.05 Å and 4 Au (2 at 3.34 and 2 at 3.39 Å)", "Zn1": "4 Zr at 2.90 Å, 4 Sc at 2.92 Å and 1 Au at 3.22 Å", "Zn2": "4 Sc at 2.85 Å, 4 Zr at 2.91 Å and 1 Au at 2.95 Å"}, "shortest_distances_of_other_pairs_Å": {"Zn–Zn": 3.34}, "lowest_mixture_of_other_formulas": [{"formula": "ZrZn", "space_group": "Pm-3m", "share_of_atoms": 0.5, "formation_energy_eV_per_atom": -0.322, "structure_is_from": "the Materials Project"}, {"formula": "ScAu", "space_group": "Cmcm", "share_of_atoms": 0.5, "formation_energy_eV_per_atom": -0.86, "structure_is_by_analogy": true}], "energy_above_that_mixture_meV_per_atom": 69}, "structure": {"cell": {"a": 3.343, "b": 6.745, "c": 6.742}, "sites": [["Sc", "2g", 0, 0.2409, 0], ["Zr", "2g", 0, 0.2663, 0.4891], ["Au", "1c", 0.5, 0, 0.7386], ["Au", "1d", 0.5, 0.5, 0.7869], ["Zn", "1c", 0.5, 0, 0.2603], ["Zn", "1d", 0.5, 0.5, 0.2239]], "relaxed_in": "r²SCAN", "before_relaxation": {"source": "a calculated one from the Alexandria database", "space_group": "P4mm", "cell": {"a": 3.383, "c": 6.744}, "sites": [["Sc", "1a", 0, 0, 0], ["Zr", "1a", 0, 0, 0.4885], ["Au", "1b", 0.5, 0.5, 0.7591], ["Zn", "1b", 0.5, 0.5, 0.2414]]}}, "notes_on_the_results": {"notes": ["The crystal's relaxation began in space group P4mm with 4 atoms in the primitive cell, and didn't keep that symmetry.", "The formation energy is relative to hcp Sc (ferromagnetic in r²SCAN, unlike the real metal; the moments lower that metal by about 40 meV per Sc atom), ω-Zr (lower in r²SCAN than its usual form), fcc Au and hcp Zn.", "The ScAu in the mixture lies 5 meV per atom below a measured form, which is in space group Pm-3m (COD 1510291).", "The magnetic order is undecided, since the lowest states are too close to rank with confidence."]}, "run_times": {"relaxation_and_ground_state": ["The learned potential PET-MAD, first guess at the structure, which DFT may not use (4 atoms): 15 s on 4 vCPUs (AMD EPYC).", "Our DFT code, r²SCAN single point, 8 runs: from 7 s (4 atoms, 576 k-points, light settings) to 40 s (8 atoms, 288 k-points, spin-polarised, light settings) on 4 vCPUs (AMD EPYC), summing to 2.9 min.", "Our DFT code, r²SCAN single point, 4 runs (spin-polarised): from 21 s (16 atoms, 180 k-points, light settings) to 91 s (16 atoms, 768 k-points) on 16 vCPUs (AMD EPYC), summing to 2.7 min.", "Our DFT code, r²SCAN relaxation (4 atoms, 486 k-points, spin-polarised, 6 steps): 28 s on 4 vCPUs (AMD EPYC).", "Our DFT code, r²SCAN relaxation, 4 runs (spin-polarised): from 30 s (4 atoms, 3,072 k-points, 6 steps) to 87 s (16 atoms, 126 k-points, 8 steps) on 16 vCPUs (AMD EPYC), summing to 3.3 min.", "Our DFT code, r²SCAN single point (8 atoms, 288 k-points, spin-polarised, light settings): 47 s on 4 vCPUs (AMD EPYC).", "Our DFT code, r²SCAN single point with band energies (16 atoms, 768 k-points, bands at 148 k-points, spin-polarised): 2.9 min on 16 vCPUs (AMD EPYC).", "Our DFT code, r²SCAN single point with density of states (16 atoms, 81 k-points, 648-point k-mesh for the density of states, spin-polarised): 64 s on 16 vCPUs (AMD EPYC).", "Our DFT code, r²SCAN+SOC single point with density of states (16 atoms, 81 k-points, 648-point k-mesh for the density of states): 1.7 min on 16 vCPUs (AMD EPYC).", "Together these used 3.4 vCPU-hours."]}}